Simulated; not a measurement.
{"material": "amorphous SiO₂/largely crystalline HfO₂ with an oxide layer of 50% B and 50% P", "family": "dipole layers between amorphous silica and largely crystalline hafnia", "design": {"dopant": "P", "codopant": "B", "share": 50}, "added_cations_1e14_per_cm2": {"B": 3.63, "P": 3.63}, "method": "Learned potentials made this structure. NEP89 quenched the two films, and PET-MAD relaxed them, and then, with every mass set to 25 u, melted the middle of the stack at 5000 K, held it at 3200 K for 4.5 ps, cooled it to 1400 K in 9 ps and then to 100 K, and relaxed it. r²SCAN at 500 eV (PAW, Γ point, dipole correction) then relaxed it for up to 12 steps, towards 0.12 eV/Å. Atoms tagged 0 stayed where the potentials put them, and those tagged 2 moved as one body. The undoped stacks' and crystalline oxides' values were calculated beforehand in the DFT code, with the same PAW files. A threshold shift is the vacuum step of a blank, which is the same stack with a layer of HfO₂, less this stack's. In trials with P alone, no chain of bonds joined the silica to the hafnia in 3 of 16 cells. The shift of such a cell is that of two separate faces with the oxide between them, and not of a bonded gate stack.", "check_against_measurements": "This method missed its check: for six elements, differences between mean shifts were 0.32 V off, where 0.25 was allowed and predicting no change gives 0.44. That supports a large change's direction, and not its size. The other quantities are unchecked. No measured shift was compared for B. No measured shift was compared for P.", "limits": "There is no silicon channel, gate metal or fixed charge, and the layer was put at the interface by hand. The potentials have no explicit long-range electrostatics. PET-MAD's energies favour large dipoles more than r²SCAN's do, so it probably exaggerates differences between layers. The slab's free faces can set its gap. The melt's height is fixed by an assumed volume for each oxide, which the added thickness mostly repeats.", "note": "This is one small glass. Its step scatters from glass to glass by 0.6 to 1.2 V, depending on the layer, so only the mean of many is a prediction. A state's shares are as the DFT code divides it among the atoms, and another division would give other shares.", "zero_of_the_shifts": "The blank only adds HfO₂ to HfO₂, which should shift nothing, yet its vacuum step lies 0.26 ± 0.05 V from that of the stack with no layer, for an unknown cause. So the zero of these shifts is unsure by about that much, and those from the blank were mostly more negative than the measured ones.", "threshold_shift_of_all_cells_V": {"mean": -0.343, "standard_error": 0.113, "cells": 126, "mean_from_the_stack_with_no_layer": -0.078}, "r2SCAN": {"vacuum_step_hafnia_less_silica_eV": -0.3, "slab_gap_eV": 4.129, "highest_filled_state_shares": {"O": 0.95, "Si": 0.0, "Hf": 0.05, "B": 0.0, "P": 0.0}, "lowest_empty_state_shares": {"O": 0.43, "Si": 0.0, "Hf": 0.56, "B": 0.01, "P": 0.0}, "threshold_shift_V": -0.87, "largest_force_left_eV_per_angstrom": 0.079, "dopants": {"B": {"effective_coordination_number": 2.97, "oxygen_bond_angstrom": 1.372, "share_of_its_oxygens_on_Si": 0.2, "share_of_its_oxygens_on_Hf": 0.6}, "P": {"effective_coordination_number": 3.96, "oxygen_bond_angstrom": 1.533, "share_of_its_oxygens_on_Si": 0.19, "share_of_its_oxygens_on_Hf": 0.81}}, "Si_O_Si_bridges": 45, "oxygens_on_one_Si": 6, "O_O_bonds": 0}, "structure_from_the_learned_potentials": {"cell_angstrom": [10.5, 10.5, 29.0], "elements": "O O O O O Si Si O O O O O O O Si O O Si O O O Si Si Si Si O O Si O O O Si O Si O O O O O O O Si O O O Si O Si O O Si Si O O Si O Si O O Si Si O O O Si O Si O O Si O Si Hf Hf Hf Hf Hf O O O O Hf O O Hf O Hf Hf Hf O O O O Hf O Hf O O O O O O O O O O O O O O O Hf Hf O Hf O Hf O O O Hf O Hf O O O O Hf O Hf O Hf Hf Hf O O O O O O O O O Hf O O O B O O P O O O P O B O O B O P P O O O O B", "tags": "111011110011111000011110100010110000011011011000010000010010110001100001212121212122212122111222111222212211211212212212111122111111212212212211111111111111111111111111", "positions_angstrom": [[1.116, 6.917, 14.957], [2.222, 8.08, 10.471], [2.177, 4.574, 9.748], [6.349, 4.383, 5.504], [6.991, 8.972, 9.032], [4.465, 4.847, 12.49], [1.758, 3.955, 11.17], [5.397, 5.704, 11.428], [3.03, 7.819, 5.856], [0.044, 4.913, 8.235], [10.243, 0.32, 9.709], [8.093, 5.293, 10.721], [8.334, 9.92, 11.275], [5.225, 3.406, 12.492], [1.696, 8.61, 11.93], [4.617, 9.996, 6.025], [5.6, 1.878, 5.51], [1.66, 4.864, 8.291], [2.139, 3.711, 7.259], [2.892, 4.597, 12.103], [7.276, 7.594, 11.227], [5.615, 2.165, 11.578], [2.476, 9.046, 9.176], [7.954, 4.515, 5.768], [6.727, 6.183, 10.633], [3.749, 8.804, 8.205], [10.024, 2.492, 7.19], [2.183, 3.877, 5.638], [6.01, 2.605, 10.047], [4.959, 3.397, 7.584], [0.509, 9.725, 11.916], [9.14, 4.114, 11.004], [3.728, 3.622, 5.208], [8.817, 10.15, 5.905], [9.662, 0.844, 5.173], [1.021, 2.878, 5.042], [1.15, 9.013, 8.203], [4.352, 1.152, 11.504], [6.4, 6.438, 9.054], [2.187, 6.271, 7.696], [0.19, 4.349, 11.468], [3.062, 1.36, 10.517], [5.723, 0.973, 7.983], [9.445, 8.372, 9.583], [2.541, 10.46, 9.964], [6.803, 7.678, 8.055], [1.872, 5.429, 5.229], [10.202, 9.527, 8.687], [5.679, 7.827, 6.886], [2.872, 9.3, 12.799], [5.149, 3.364, 5.956], [10.038, 2.383, 5.562], [9.385, 9.998, 7.406], [8.171, 4.303, 7.384], [5.798, 0.552, 6.401], [3.604, 2.116, 9.21], [9.48, 3.697, 8.132], [8.848, 3.365, 5.022], [9.53, 1.357, 12.204], [4.233, 8.568, 6.691], [7.989, 8.697, 10.301], [9.174, 3.203, 9.652], [7.244, 10.468, 6.021], [8.555, 5.945, 5.252], [9.135, 7.288, 5.971], [1.912, 2.315, 11.17], [5.12, 2.281, 8.712], [8.223, 7.359, 7.33], [0.26, 7.228, 6.149], [1.817, 6.752, 6.184], [8.934, 8.699, 5.17], [9.824, 0.056, 11.256], [0.97, 1.285, 23.542], [5.118, 4.762, 19.787], [3.564, 3.035, 22.457], [7.873, 8.827, 19.045], [8.813, 6.535, 22.433], [1.007, 7.328, 12.639], [2.448, 4.784, 22.161], [6.331, 7.653, 19.033], [7.693, 4.786, 22.149], [5.018, 1.151, 19.674], [4.935, 3.039, 23.93], [7.377, 10.03, 23.967], [6.229, 1.284, 23.553], [0.301, 0.072, 18.271], [3.565, 6.537, 22.454], [9.238, 2.636, 16.096], [8.811, 10.035, 22.432], [2.122, 3.033, 23.978], [2.978, 6.288, 16.178], [3.84, 6.457, 20.203], [1.97, 0.952, 16.657], [6.23, 4.785, 23.55], [10.179, 3.035, 23.908], [0.974, 4.783, 23.543], [8.29, 1.89, 14.325], [3.493, 3.352, 20.301], [6.457, 5.552, 15.5], [4.974, 1.291, 21.971], [4.975, 8.285, 21.97], [7.378, 6.535, 23.964], [2.12, 6.536, 23.97], [3.752, 10.177, 20.357], [7.694, 8.284, 22.146], [10.222, 1.288, 21.952], [8.841, 2.843, 20.426], [0.983, 2.356, 19.821], [10.222, 8.289, 21.954], [0.446, 6.91, 17.709], [5.139, 2.907, 15.498], [6.231, 8.283, 23.548], [2.782, 6.492, 18.218], [7.378, 3.036, 23.966], [0.974, 8.286, 23.541], [3.469, 8.267, 18.27], [3.563, 10.038, 22.453], [4.934, 10.038, 23.925], [4.456, 5.236, 17.922], [2.119, 10.036, 23.974], [4.729, 8.464, 19.777], [1.183, 6.269, 19.853], [7.935, 3.784, 18.995], [6.234, 10.12, 19.491], [10.18, 6.536, 23.908], [4.934, 6.537, 23.93], [4.496, 1.164, 17.808], [9.791, 7.894, 16.187], [8.869, 10.1, 20.291], [4.567, 4.741, 15.804], [6.957, 5.323, 19.648], [1.565, 4.094, 20.096], [8.811, 3.036, 22.434], [9.876, 1.238, 19.662], [2.446, 1.288, 22.158], [10.222, 4.784, 21.956], [8.543, 8.98, 17.224], [2.449, 8.289, 22.16], [4.972, 4.79, 21.97], [2.814, 3.448, 16.172], [10.178, 10.041, 23.907], [7.693, 1.285, 22.155], [1.894, 4.421, 18.128], [3.818, 1.519, 16.04], [8.567, 6.314, 16.556], [9.83, 4.916, 18.979], [4.342, 5.441, 13.953], [1.694, 3.75, 16.906], [9.655, 7.82, 14.171], [6.091, 2.922, 19.466], [7.859, 5.147, 15.887], [0.845, 9.23, 16.254], [8.762, 4.439, 14.892], [0.444, 3.496, 16.476], [10.336, 6.361, 19.042], [3.183, 8.222, 14.871], [3.263, 9.392, 14.132], [3.755, 0.022, 14.673], [6.933, 1.446, 12.271], [2.457, 7.171, 15.27], [8.369, 3.444, 12.299], [8.264, 2.008, 12.847], [0.698, 0.155, 16.796], [10.108, 0.823, 15.934], [9.261, 7.267, 19.617], [8.881, 2.058, 18.025], [7.708, 3.976, 16.948], [0.376, 7.364, 13.845]]}, "structure_after_r2SCAN": {"cell_angstrom": [10.5, 10.5, 29.0], "elements": "O O O O O Si Si O O O O O O O Si O O Si O O O Si Si Si Si O O Si O O O Si O Si O O O O O O O Si O O O Si O Si O O Si Si O O Si O Si O O Si Si O O O Si O Si O O Si O Si Hf Hf Hf Hf Hf O O O O Hf O O Hf O Hf Hf Hf O O O O Hf O Hf O O O O O O O O O O O O O O O Hf Hf O Hf O Hf O O O Hf O Hf O O O O Hf O Hf O Hf Hf Hf O O O O O O O O O Hf O O O B O O P O O O P O B O O B O P P O O O O B", "tags": "111011110011111000011110100010110000011011011000010000010010110001100001212121212122212122111222111222212211211212212212111122111111212212212211111111111111111111111111", "positions_angstrom": [[1.496, 6.773, 14.933], [2.32, 8.092, 10.461], [2.197, 4.557, 9.74], [6.349, 4.383, 5.504], [6.996, 8.96, 9.048], [4.561, 4.78, 12.489], [1.834, 3.952, 11.186], [5.474, 5.618, 11.4], [3.03, 7.819, 5.856], [0.044, 4.913, 8.235], [10.265, 0.288, 9.732], [8.165, 5.264, 10.703], [8.399, 9.849, 11.312], [5.257, 3.312, 12.46], [1.824, 8.573, 11.948], [4.617, 9.996, 6.025], [5.6, 1.878, 5.51], [1.66, 4.864, 8.291], [2.139, 3.711, 7.259], [2.975, 4.613, 12.104], [7.31, 7.549, 11.219], [5.704, 2.085, 11.562], [2.482, 9.067, 9.172], [7.954, 4.515, 5.768], [6.788, 6.135, 10.616], [3.749, 8.804, 8.205], [10.024, 2.492, 7.19], [2.183, 3.877, 5.638], [6.091, 2.564, 10.037], [4.959, 3.397, 7.584], [0.584, 9.638, 11.92], [9.208, 4.085, 11.011], [3.728, 3.622, 5.208], [8.817, 10.15, 5.905], [9.662, 0.844, 5.173], [1.021, 2.878, 5.042], [1.15, 9.013, 8.203], [4.453, 1.055, 11.452], [6.435, 6.419, 9.043], [2.187, 6.271, 7.696], [0.256, 4.32, 11.475], [3.127, 1.346, 10.533], [5.723, 0.973, 7.983], [9.452, 8.35, 9.557], [2.54, 10.494, 9.932], [6.803, 7.678, 8.055], [1.872, 5.429, 5.229], [10.202, 9.527, 8.687], [5.679, 7.827, 6.886], [2.984, 9.29, 12.81], [5.149, 3.364, 5.956], [10.038, 2.383, 5.562], [9.385, 9.998, 7.406], [8.171, 4.303, 7.384], [5.798, 0.552, 6.401], [3.652, 2.148, 9.246], [9.48, 3.697, 8.132], [8.848, 3.365, 5.022], [9.614, 1.312, 12.189], [4.233, 8.568, 6.691], [8.013, 8.663, 10.306], [9.22, 3.179, 9.651], [7.244, 10.468, 6.021], [8.555, 5.945, 5.252], [9.135, 7.288, 5.971], [2.012, 2.314, 11.225], [5.155, 2.29, 8.722], [8.223, 7.359, 7.33], [0.26, 7.228, 6.149], [1.817, 6.752, 6.184], [8.934, 8.699, 5.17], [9.892, -0.018, 11.285], [1.409, 1.066, 23.55], [5.515, 4.548, 19.793], [4.003, 2.816, 22.465], [8.267, 8.668, 19.066], [9.252, 6.316, 22.442], [1.245, 7.229, 12.622], [2.887, 4.565, 22.17], [6.76, 7.456, 19.088], [8.132, 4.567, 22.158], [5.377, 0.964, 19.657], [5.374, 2.82, 23.939], [7.816, 9.81, 23.975], [6.668, 1.064, 23.562], [0.705, -0.023, 18.195], [4.004, 6.318, 22.463], [9.595, 2.498, 16.095], [9.25, 9.816, 22.441], [2.561, 2.814, 23.986], [3.36, 6.207, 16.185], [4.242, 6.243, 20.205], [2.308, 0.834, 16.516], [6.669, 4.566, 23.559], [10.618, 2.816, 23.917], [1.413, 4.564, 23.552], [8.447, 1.811, 14.335], [3.919, 3.128, 20.3], [6.812, 5.384, 15.46], [5.414, 1.072, 21.98], [5.414, 8.066, 21.978], [7.817, 6.316, 23.973], [2.559, 6.316, 23.979], [4.16, 9.976, 20.366], [8.133, 8.065, 22.154], [10.661, 1.069, 21.96], [9.243, 2.636, 20.423], [1.397, 2.193, 19.874], [10.661, 8.07, 21.962], [0.838, 6.737, 17.718], [5.507, 2.781, 15.477], [6.67, 8.063, 23.557], [3.187, 6.318, 18.23], [7.817, 2.817, 23.975], [1.413, 8.067, 23.55], [3.895, 8.076, 18.29], [4.002, 9.819, 22.462], [5.373, 9.819, 23.934], [4.849, 5.049, 17.91], [2.558, 9.817, 23.983], [5.149, 8.269, 19.796], [1.573, 6.088, 19.867], [8.325, 3.59, 19.01], [6.623, 9.954, 19.457], [10.62, 6.317, 23.916], [5.373, 6.318, 23.938], [4.832, 0.994, 17.786], [10.16, 7.724, 16.236], [9.298, 9.921, 20.289], [4.915, 4.603, 15.806], [7.348, 5.114, 19.692], [1.993, 3.919, 20.127], [9.25, 2.817, 22.442], [10.298, 1.061, 19.662], [2.885, 1.068, 22.167], [10.661, 4.564, 21.964], [8.943, 8.839, 17.254], [2.888, 8.07, 22.169], [5.411, 4.571, 21.979], [3.179, 3.318, 16.165], [10.617, 9.822, 23.916], [8.132, 1.066, 22.164], [2.27, 4.244, 18.141], [4.188, 1.388, 16.014], [8.891, 6.168, 16.576], [10.203, 4.754, 18.98], [4.556, 5.334, 13.968], [2.059, 3.599, 16.914], [9.965, 7.612, 14.227], [6.487, 2.715, 19.439], [8.207, 4.997, 15.892], [1.18, 9.103, 16.186], [9.132, 4.308, 14.902], [0.807, 3.34, 16.481], [10.732, 6.184, 19.054], [3.534, 8.111, 14.797], [3.542, 9.307, 14.096], [4.113, -0.085, 14.608], [7.023, 1.402, 12.29], [2.835, 7.052, 15.24], [8.444, 3.396, 12.3], [8.363, 1.961, 12.864], [1.045, 0.035, 16.707], [10.438, 0.695, 15.85], [9.67, 7.106, 19.618], [9.283, 1.905, 18.009], [8.059, 3.834, 16.954], [0.692, 7.206, 13.87]]}, "run_times": ["melt and quench of 2 cells with the learned potential PET-MAD, 64 runs (168 atoms): 2,124 to 6,098 s each on 4 vCPUs (AMD EPYC, Intel Xeon).", "r²SCAN relaxation, 128 runs (168 atoms): 118 to 1,279 s each on 16 vCPUs (AMD EPYC, Intel Xeon).", "HSE06 single point, 4 runs (168 atoms): 417 to 1,063 s each on 16 vCPUs (AMD EPYC, Intel Xeon)."]}